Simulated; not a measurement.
{"formula": "Na2Eu2Ti3O10", "space_group": "I4/mmm", "property": "band gap", "method": {"name": "HSE06, without phonons or spin–orbit coupling", "program": "dft", "known_error": "We have no test on trivalent europium, whose empty 4f level may set the gap, and in our tests on three chalcogenides of divalent europium, whose gaps start from 4f levels, HSE06 was 1 to 1.5 eV narrower than the measured gap."}, "notes": ["The least direct gap is taken within one spin.", "HSE06 with spin–orbit coupling isn't set up here for magnets.", "Spin–orbit coupling, which is left out, splits a partly filled f shell, and may change this gap markedly.", "Coordinates of k are in the reciprocal axes of the conventional cell.", "The remaining notes are on the crystal's structure and ground state.", "r²SCAN can make the volume of a compound of divalent Eu 5% too small. It also binds trivalent Eu too weakly, by about 0.6 eV for each Eu atom beyond its usual error, in our test against measurement.", "r²SCAN can choose the wrong magnetic order in a metal."], "caution": "The crystal's structure or ground state is in some doubt; see the notes after the results.", "structure": {"cell": {"a": 3.82, "c": 28.251}, "sites": [["Na", "4e", 0, 0, 0.2885], ["Eu", "4e", 0, 0, 0.4248], ["Ti", "2a", 0, 0, 0], ["Ti", "4e", 0, 0, 0.1463], ["O", "4c", 0, 0.5, 0], ["O", "4e", 0, 0, 0.0674], ["O", "4e", 0, 0, 0.208], ["O", "8g", 0, 0.5, 0.1317]], "relaxed_in": "r²SCAN", "starting_structure": "a calculated one from the Materials Project"}, "values": {"band_gap_eV": 1.6, "gap_type": "indirect", "valence_top_at": "zone-boundary point k = (0.5, 0.5, 0)", "conduction_bottom_at": "zone-boundary point k = (0, 0, 1)", "least_direct_gap_eV": 1.81, "least_direct_gap_at": "zone-boundary point k = (0.5, 0.5, 0)", "band_gap_with_spin_orbit_eV": null}, "ground_state": {"method": "r²SCAN", "program": "dft", "energy_above_hull_meV_per_atom": 59, "band_gap_eV": 0.0, "magnetic_order": "ferromagnetic", "kind_of_order_is_decided_in_this_method": false}, "notes_on_the_results": {"notes": ["Both edges belong to the majority spin.", "The structure was relaxed as a metal's, since r²SCAN leaves it no gap.", "The remaining notes are on the crystal's structure and ground state.", "Its Eu has a moment of about 6 μB, which marks it as trivalent, or nearly so. The real trivalent ion has no moment in its ground state, since its orbital moment, which is left out here, cancels its spin. r²SCAN also puts its one empty majority-spin 4f level at or just above the Fermi level, which closes any real gap or makes it far too narrow.", "The magnetic order is undecided, since the lowest states are too close to rank with confidence.", "r²SCAN puts europium's filled 4f states too high, which often closes a gap, and then makes its magnetic order unreliable. In that functional the crystal's electrons nearly fill whole bands, so the real one may well be a semiconductor."]}, "run_times": {"this_property": ["HSE06 single point with band energies (17 atoms, 81 k-points, bands at 5 k-points, spin-polarised): 50 s on 16 vCPUs (AMD EPYC)."]}}